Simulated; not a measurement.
{"series": "Adatoms on one layer of pseudomorphic W on Ta(110)", "what_changes": "the adatom", "about": "These values are gathered from the members' own records, and the series may have further members that aren't given here. A pair of members is compared in the methods that have both. The methods disagree on it if two put it in opposite orders, each by more than any stated margin, and it's otherwise too close to tell if one is within that margin. Signs are counted likewise. A percentage is null where the mean size is within the margin. Agreement between methods doesn't show that they're right.", "quantities": [{"quantity": "barrier for hopping, in the easiest direction, in eV", "methods_and_checks": ["Plane-wave PAW in the DFT code. Sites and paths were searched on a learned potential that was corrected to each member's first method, and were converged in every semilocal one, while any hybrid's values are single points. A barrier for hopping is the highest saddle on the lowest route that was found from the adatom's lowest site to a copy of it, less that site's energy. On flat faces, mostly of metals, r²SCAN+rVV10's barriers have a median error of 26% against 87 measurements, which misses our mark of 20%. No strained, capped, alloyed or partly covered metal was among them."], "members": [{"member": "Co", "r²SCAN+rVV10": 0.566, "PBEsol": 0.616, "RPBE": 0.547}, {"member": "Cu", "r²SCAN+rVV10": 0.35, "PBEsol": 0.364, "RPBE": 0.29}, {"member": "Mo", "r²SCAN+rVV10": 0.95, "PBEsol": 0.974, "RPBE": 0.899}, {"member": "Ru", "r²SCAN+rVV10": 0.839, "PBEsol": 0.851, "RPBE": 0.779}, {"member": "W", "r²SCAN+rVV10": 1.197, "PBEsol": 1.208, "RPBE": 1.125}], "agreement": {"margin": 0.02, "all methods": {"on_each_member's_sign": {"agree": 5, "disagree": 0}, "on_each_pair's_order": {"agree": 10, "disagree": 0}}, "PBEsol against r²SCAN+rVV10": {"on_each_member's_sign": {"agree": 5, "disagree": 0}, "on_each_pair's_order": {"agree": 10, "disagree": 0}, "mean_difference": 0.0222, "mean_absolute_difference_as_percent_of_the_mean_size": 2.8, "mean_absolute_difference_in_changes_between_members_as_percent_of_their_mean_size": 4.3}, "RPBE against r²SCAN+rVV10": {"on_each_member's_sign": {"agree": 5, "disagree": 0}, "on_each_pair's_order": {"agree": 10, "disagree": 0}, "mean_difference": -0.0524, "mean_absolute_difference_as_percent_of_the_mean_size": 6.7, "mean_absolute_difference_in_changes_between_members_as_percent_of_their_mean_size": 5.5}}}, {"quantity": "adsorption energy, in eV", "methods_and_checks": ["Plane-wave PAW in the DFT code. Sites and paths were searched on a learned potential that was corrected to each member's first method, and were converged in every semilocal one, while any hybrid's values are single points. An adsorption energy is from the clean slab and the free atom, and is negative where the atom binds. Against 26 measured adsorption energies of metal atoms, nearly all on metals, r²SCAN+rVV10's median error is 26% (0.53 eV; always guessing the measured median gives 15%), and it binds too strongly in 21. That misses our mark of 10%."], "members": [{"member": "Co", "r²SCAN+rVV10": -4.432, "PBEsol": -5.285, "RPBE": -4.074}, {"member": "Cu", "r²SCAN+rVV10": -3.862, "PBEsol": -3.82, "RPBE": -3.017}, {"member": "Mo", "r²SCAN+rVV10": -5.183, "PBEsol": -6.2, "RPBE": -5.003}, {"member": "Ru", "r²SCAN+rVV10": -6.45, "PBEsol": -7.36, "RPBE": -5.979}, {"member": "W", "r²SCAN+rVV10": -6.92, "PBEsol": -7.7, "RPBE": -6.462}], "agreement": {"margin": 0.02, "all methods": {"on_each_member's_sign": {"agree": 5, "disagree": 0}, "on_each_pair's_order": {"agree": 10, "disagree": 0}}, "PBEsol against r²SCAN+rVV10": {"on_each_member's_sign": {"agree": 5, "disagree": 0}, "on_each_pair's_order": {"agree": 10, "disagree": 0}, "mean_difference": -0.704, "mean_absolute_difference_as_percent_of_the_mean_size": 13.4, "mean_absolute_difference_in_changes_between_members_as_percent_of_their_mean_size": 27.6}, "RPBE against r²SCAN+rVV10": {"on_each_member's_sign": {"agree": 5, "disagree": 0}, "on_each_pair's_order": {"agree": 10, "disagree": 0}, "mean_difference": 0.462, "mean_absolute_difference_as_percent_of_the_mean_size": 8.6, "mean_absolute_difference_in_changes_between_members_as_percent_of_their_mean_size": 17.7}}}]}